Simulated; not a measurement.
{"film": "amorphous In–Ga–Zn oxide (In:Ga:Zn = 1:2:1)", "defect": "an oxygen vacancy", "method": "Plane-wave PAW DFT in VASP 6.6.1, with the potentials In_d, Ga_d_GW, Zn, O and H, at 450 eV, in a periodic amorphous cell of about 72 metal atoms, made self-consistent at the one k-point (¼, ¼, ¼). Each run begins with a rough one in PBEsol, which in a charged cell gives a BRMIX warning, as it starts from neutral atoms. Every run is a single point at a structure that r²SCAN relaxed in our DFT code, in a cell that a learned potential had quenched. A defect's structure is a minimum from a search about one site. It needn't be the lowest there, nor its charge the stable one. The cell has one defect for about 100 O, and a uniform background cancels any charge. Its O are matched to the perfect film's by the least movement, which also names any vacant site, and a distance from the defect is from the nearest of that site and its H. r²SCAN and LAK are meta-GGAs, and HSE06 is a screened hybrid. A quadrupole coupling, as NMR sees it, is C_Q = eQV_zz/h, where V_zz is the largest principal value in size of the electric field gradient at the nucleus, with the atoms at rest and no spin. η is that tensor's asymmetry, from 0 to 1, and near 1 the sign of C_Q means little. Q is 2.85783 for ²H, −25.58 for ¹⁷O, 772 for ¹¹⁵In, 107 for ⁷¹Ga and 122 for ⁶⁷Zn, in mb (Pyykkö, Mol. Phys. 116, 1328, 2018), the last good to 8%. The cores are frozen, so their polarisation is left out. The atoms described are any H, any hydroxyl's O, the nearest metal to any H on metal and, where electrons are trapped, the nearby metal or pair of metals whose spheres gain most s electrons in r²SCAN. Beside an H, those must also match the metals that hold the electrons in our DFT code. If that leaves no O or no metal, the most changed one is added, which is that within 4 Å whose 1s level the defect moves most, up or down. In, Ga and Zn count as bonded to O within 2.65, 2.35 and 2.5 Å, and to H within 2.45, 2.2 and 2.25, and H to O within 1.3.", "film's_making": "The film is modelled by 8 cubic, periodic and stoichiometric cells of 171 atoms, with no surface and no hydrogen of their own. A learned potential cooled each from a melt, at 10 K/ps from 1,900 to 700 K, at no pressure. r²SCAN relaxed the cells to zero pressure, though a cube keeps a shear stress of about 1 GPa, and aged them: it put a vacancy (neutral, and +2) or a proton at each O, or a hydride beside each metal atom, relaxed, undid that and relaxed again, and kept any form that was over 0.04 eV lower with no O–O or metal–metal bond. A wider search can still find lower ones. A sputtered or ALD film isn't made so, and its structure may differ.", "known_errors": "Against PySCF's r²SCAN with all electrons in 11 small molecules, the gradients at In, Ga and Zn were on average 10 to 12% too small with the usual potentials, and 2 to 4% with semicore ones, which free the next s and p shells. With either they were about 4% too small at O, and 3% too large at H. In four cells of amorphous InGaZnO₄, semicore potentials raised In's by 10%, Ga's by 9% and Zn's by 4%. No value here is corrected for that. In five defects' cells with the usual potentials, a cutoff of 600 eV or four k-points moved an element's in r²SCAN by under 1% on average. No larger cell was tried, and no second code has repeated a film.", "lab_check": "Against seven measured couplings of Zn, Ga and O in crystalline oxides and hydroxides, r²SCAN's median miss was 20%, which misses our bar of 15%, LAK's 20% and HSE06's 18%. r²SCAN's were 20 to 26% too small at three Ga, 43% at the one Zn, and up to 17% too large at three O. With semicore potentials, which we tried afterwards, its median miss was 18%. We found none at In or H, or in a film.", "series": "Quadrupole couplings: oxygen vacancies in amorphous In–Ga–Zn oxide (In:Ga:Zn = 1:2:1)", "cell": {"name": "cell 2, site 126", "atoms_with_no_defect": "In18 Ga36 Zn18 O99", "side_Å": 12.88, "film's_density_g/cm³": 5.66}, "charge": "0", "metals_about_the_vacant_site_in_the_perfect_film": "In3", "atoms_within_4_Å_of_the_defect_or_described_below,_by_their_numbers_in_this_cell,_xyz_in_Å": "the vacant site: 0.00 0.00 0.00; In 16: 1.78 0.28 0.13; In 12: -0.38 2.00 0.12; O 79: 1.61 -1.88 -0.83; In 11: -0.48 -2.07 -1.55; O 162: -2.17 -0.78 -1.52; O 117: 1.22 2.52 -1.28; O 130: -1.66 2.31 -1.48; O 83: 1.43 2.59 1.27; O 109: -1.97 2.05 1.51; Ga 38: -2.27 0.89 -2.39; O 136: -0.50 -3.53 -0.15; O 125: 3.21 0.35 -1.68; O 84: 3.41 0.05 1.43; O 123: -1.10 -0.53 3.68; Ga 23: 3.21 -1.51 -1.74; Zn 65: 1.63 1.99 -3.04", "about_this_form": ["In r²SCAN this form's highest filled level lies 0.3 to 0.7 eV under the conduction edge. ", "The perfect film here is a lower form of the cell, to which the search for this defect led.", "The film doesn't go back once this defect is undone, so its changes include a lasting rearrangement."], "nuclei": [{"nucleus": "¹⁷O of atom 117", "is": "the most changed O within 4 Å", "neighbours_(and_how_many_O_each_metal_has)": "Ga at 1.86 Å (5 O), Zn at 1.88 Å (4 O), In at 2.20 Å (5 O)", "from_the_defect_Å": 3.08, "in_the_perfect_film": "Zn at 1.89 Å (4 O), Ga at 1.90 Å (5 O), In at 2.26 Å (6 O), In at 2.29 Å (6 O)", "moved_from_there_Å": 0.29, "in_the_perfect_film_in_r²SCAN": {"C_Q_MHz": 2.32, "η": 0.81}, "C_Q_MHz": {"r²SCAN": 3.73, "LAK": 3.45, "HSE06": 3.91}, "η": {"r²SCAN": 0.82, "LAK": 0.89, "HSE06": 0.83}}, {"nucleus": "¹¹⁵In of atom 16", "is": "a metal with a share of the trapped electrons", "neighbours": "O at 2.10, 2.30, 2.37 and 2.59 Å; nearest metal In at 2.76 Å", "from_the_defect_Å": 1.81, "in_the_perfect_film": "O at 2.05, 2.06, 2.19, 2.29, 2.41 and 2.48 Å; nearest metal Ga at 2.94 Å", "moved_from_there_Å": 0.31, "s_electrons_gained_in_r²SCAN": 0.2, "in_the_perfect_film_in_r²SCAN": {"C_Q_MHz": -302, "η": 0.69}, "C_Q_MHz": {"r²SCAN": -362, "LAK": -369, "HSE06": -386}, "η": {"r²SCAN": 0.51, "LAK": 0.49, "HSE06": 0.5}}, {"nucleus": "¹¹⁵In of atom 12", "is": "a metal with a share of the trapped electrons", "neighbours": "O at 2.07, 2.11, 2.20, 2.23 and 2.32 Å; nearest metal In at 2.76 Å", "from_the_defect_Å": 2.04, "in_the_perfect_film": "O at 2.06, 2.08, 2.10, 2.23, 2.25 and 2.26 Å; nearest metal In at 3.00 Å", "moved_from_there_Å": 0.13, "s_electrons_gained_in_r²SCAN": 0.05, "in_the_perfect_film_in_r²SCAN": {"C_Q_MHz": 115, "η": 0.79}, "C_Q_MHz": {"r²SCAN": 214, "LAK": 203, "HSE06": 219}, "η": {"r²SCAN": 0.65, "LAK": 0.69, "HSE06": 0.68}}], "other_atoms_within_4_Å": {"columns": "the atom (and its neighbours), its distance from the defect in Å, C_Q in MHz in the perfect film in r²SCAN, the same here in r²SCAN, LAK and HSE06, and η here in r²SCAN", "rows": ["O 79 (In3Ga) 2.61 -2.59 -3.12 -2.94 -3.36 0.43", "In 11 (5 O) 2.63 147 -282 -279 -295 0.87", "O 162 (InGaZn) 2.76 5.81 6.12 5.70 6.35 0.29", "O 130 (InGaZn) 3.20 4.88 5.19 4.80 5.39 0.81", "O 83 (In2Ga2) 3.22 -2.66 -3.03 -2.92 -3.18 0.63", "O 109 (In2Ga) 3.22 5.10 5.29 4.94 5.48 0.28", "Ga 38 (4 O) 3.41 -12.2 -13.1 -13.2 -13.8 0.54", "O 136 (In2Ga) 3.57 5.01 4.77 4.47 4.96 0.22", "O 125 (InGa2) 3.64 5.32 5.11 4.89 5.25 0.82", "O 84 (InGaZn) 3.70 5.26 4.90 4.62 5.07 0.43", "O 123 (Ga3) 3.87 6.21 6.01 5.60 6.24 0.37", "Ga 23 (4 O) 3.95 10.0 -9.6 -9.5 -9.9 0.81", "Zn 65 (4 O) 3.98 -21.1 -24.4 -24.7 -25.7 0.33"]}, "run_times": ["r²SCAN ground state, with core levels and field gradients, in VASP, 2 runs (170 to 171 atoms): 711 to 792 s each on 16 vCPUs (AMD EPYC).", "LAK ground state, with core levels and field gradients, in VASP (170 atoms): 769 s on 16 vCPUs (Intel Xeon).", "HSE06 ground state, with core levels and field gradients, in VASP (170 atoms): 3,416 s on 16 vCPUs (AMD EPYC)."]}